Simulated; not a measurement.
{"formula": "Rb2Pu3AsO12", "space_group": "P-1", "property": "electric field gradients and quadrupole couplings", "method": {"name": "r²SCAN+U (U = 1 eV on Pu)", "program": "dft", "known_error": "In our tests on 74 crystals, none a known magnet or with a U, 83 quadrupole couplings lay typically 10% from the measured ones, but small ones can be far off, and in four salts with nearly degenerate d orbitals Fe's Mössbauer splittings were mostly 1.6 to 3 times too large."}, "notes": ["The gradients are for atoms at rest. Vzz is the tensor's principal value of largest size. A coupling is the size of eQVzz/h, for the isotope's tabulated quadrupole moment Q (Stone, IAEA, INDC(NDS)-0833, 2021). A site's number counts its element's sites in the structure's order.", "Spin–orbit coupling is left out, which can move the gradients at and beside Pu. In our tests it moved some heavy elements' by next to nothing, and Bi's in Bi₂Se₃ by over half.", "The gradients are those of the magnetic state, whose order, uneven filling of the orbitals or slight distortion can give a site a gradient or an asymmetry that the structure's symmetry forbids. Where it makes a site's atoms differ, the largest is given. An NQR line leaves out the hyperfine field of that order, which would split it.", "The remaining notes are on the crystal's structure and ground state.", "r²SCAN+U can choose the wrong magnetic order, or give one to a crystal that really has none.", "With a U, an order of the f orbitals can distort a crystal far more than it really does."], "caution": "Some of these results are doubtful; see the notes after them.", "structure": {"cell": {"a": 7.417, "b": 7.433, "c": 7.439, "alpha": 63.47, "beta": 62.96, "gamma": 63.83}, "sites": [["Rb", "2i", 0.1275, 0.6742, 0.6013], ["Pu", "1a", 0, 0, 0], ["Pu", "1e", 0.5, 0.5, 0], ["Pu", "1f", 0.5, 0, 0.5], ["As", "1d", 0.5, 0, 0], ["O", "2i", 0.1505, 0.7072, 0.061], ["O", "2i", 0.1955, 0.0535, 0.6514], ["O", "2i", 0.2137, 0.0568, 0.0534], ["O", "2i", 0.4356, 0.3531, 0.2946], ["O", "2i", 0.4425, 0.9415, 0.2774], ["O", "2i", 0.446, 0.2852, 0.9484]], "relaxed_in": "r²SCAN+U (U = 1 eV on Pu)", "starting_structure": "a calculated one from the Alexandria database"}, "values": {"sites": {"Rb": {"Vzz_1e21_V_per_m2": -1.09, "asymmetry": 0.43, "isotope": "87Rb", "quadrupole_coupling_size_MHz": 3.51, "highest_NQR_line_MHz": 1.81}, "Pu1": {"Vzz_1e21_V_per_m2": null}, "Pu2": {"Vzz_1e21_V_per_m2": null}, "Pu3": {"Vzz_1e21_V_per_m2": null}, "As": {"Vzz_1e21_V_per_m2": -8.85, "asymmetry": 0.16, "Vzz_axis": "towards a neighbouring O", "isotope": "75As", "quadrupole_coupling_size_MHz": 66.6, "highest_NQR_line_MHz": 33.4}, "O1": {"Vzz_1e21_V_per_m2": 5.17, "asymmetry": 0.41, "isotope": "17O", "quadrupole_coupling_size_MHz": 3.2, "highest_NQR_line_MHz": 0.931}, "O2": {"Vzz_1e21_V_per_m2": 4.21, "asymmetry": 0.43, "isotope": "17O", "quadrupole_coupling_size_MHz": 2.6, "highest_NQR_line_MHz": 0.756}, "O3": {"Vzz_1e21_V_per_m2": 9.45, "asymmetry": 0.39, "isotope": "17O", "quadrupole_coupling_size_MHz": 5.85, "highest_NQR_line_MHz": 1.71}, "O4": {"Vzz_1e21_V_per_m2": 5.06, "asymmetry": 0.51, "isotope": "17O", "quadrupole_coupling_size_MHz": 3.14, "highest_NQR_line_MHz": 0.899}, "O5": {"Vzz_1e21_V_per_m2": 11.2, "asymmetry": 0.33, "isotope": "17O", "quadrupole_coupling_size_MHz": 6.93, "highest_NQR_line_MHz": 2.04}, "O6": {"Vzz_1e21_V_per_m2": 9.41, "asymmetry": 0.41, "isotope": "17O", "quadrupole_coupling_size_MHz": 5.82, "highest_NQR_line_MHz": 1.69}}}, "ground_state": {"method": "r²SCAN+U", "program": "dft", "energy_above_hull_meV_per_atom": 137, "magnetic_order": "ferromagnetic", "kind_of_order_is_decided_in_this_method": false}, "notes_on_the_results": {"notes": ["In 10²¹ V/m², Vzz comes out as +53.9 (asymmetry 0.58) at Pu1, −54.9 (asymmetry 0.97) at Pu2 and −49.0 (asymmetry 0.18) at Pu3. That isn't given as a value, since the f shell may be partly filled, and this calculation can't be relied on for which of its orbitals are filled.", "By Löwdin's projections, As's p orbital along the axis of Vzz holds 0.66 electrons, and the two across it 0.65 each on average. These counts move charge from anions to cations, so they compare only between sites with like neighbours, and to about 0.03 electron. In our tests an imbalance of under 0.2 electron followed the gradient poorly.", "Where the asymmetry is near 1, Vzz's sign and axis say little.", "The remaining notes are on the crystal's structure and ground state.", "The crystal's relaxation began in space group R-3m with 18 atoms in the primitive cell, and didn't keep that symmetry.", "The ground state's moments on plutonium are the spins alone, without the orbital moments that spin–orbit coupling brings. The real moments on plutonium, and their order, may be quite different, or they may vanish.", "The magnetic order is undecided, since the lowest states are too close to rank with confidence.", "The gap depends on the order: in r²SCAN+U and on the same k-points, another state, with opposed spins and no net moment, has a gap that is 0.11 eV wider.", "The electrons with a U may settle in several states, and this is the lowest that a search found in this cell."]}, "run_times": {"this_property": ["r²SCAN+U single point with electric field gradients (18 atoms, 144 k-points, spin-polarised): 2.6 min on 16 vCPUs (Intel Xeon).", "r²SCAN+U single point (18 atoms, 144 k-points, spin-polarised): 2.7 min on 16 vCPUs (Intel Xeon).", "Together these used 85 vCPU-minutes."]}}